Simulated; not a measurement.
{"formula": "Ba3FeGe5O14", "space_group": "C2", "property": "refractive index and optical absorption", "method": {"name": "r²SCAN+U by independent particles, moved to HSE06's gap, without excitons, local fields, phonons or spin–orbit coupling", "program": "dft", "known_error": "We have no test on magnets, and in our tests on 54 other crystals with direct gaps over 1.2 eV, it missed the refractive index measured below the gap by 3% on average."}, "notes": ["Those differ slightly, which adds to the error of any difference between the runs, and can by itself fail a check.", "In a magnet one shift for all transitions is crude, and those within an ion's own shell, which colour many such crystals, are missing.", "The onsets share the error of HSE06's gap. In our tests on 44 magnetic insulators of 3d metals, HSE06 missed the measured gap, mostly an edge of absorption, by 0.7 eV on average, and was usually too wide.", "The remaining notes are on the crystal's structure and ground state.", "The crystal's structure is within 0.1 Å of space group P321.", "In our tests on oxides, the gap in r²SCAN with a U missed measured ones by 0.5 eV on average, and was about as often too wide as too narrow.", "r²SCAN+U can choose the wrong magnetic order, or give one to a crystal that really has none.", "With a U, an order of the d orbitals can distort a crystal far more than it really does."], "caution": "Some of these results are doubtful; see the notes after them.", "values": {"refractive_index_at_long_wavelengths": 1.83, "electronic_permittivity": 3.35, "refractive_index_at_589_nm": 1.86, "refractive_index_at_589_nm_by_polarisation": {"nearly perpendicular to the bc plane": 1.85, "along b": 1.85, "at 4° from c": 1.89}, "birefringence_at_long_wavelengths": 0.041, "birefringence_at_589_nm": 0.042, "abbe_number": null, "onset_of_direct_absorption_at_1_per_μm_eV": 4.07, "onset_above_band_gap_eV": 2.18, "onset_of_direct_absorption_at_10_per_μm_eV": 5.58, "direct_absorption_at_589_nm_per_μm": 0.042, "efficiency_of_an_ideal_solar_cell_0.5_μm_thick_by_direct_absorption_percent": 2.0}, "structure": {"cell": {"a": 14.753, "b": 8.487, "c": 5.372, "beta": 90.23}, "sites": [["Ba", "2a", 0, 0, 0], ["Ba", "4c", 0.2061, 0.3806, 0.9998], ["Fe", "2a", 0, 0.5851, 0], ["Ge", "2b", 0, 0.3392, 0.5], ["Ge", "4c", 0.1251, 0.7109, 0.4986], ["Ge", "4c", 0.1664, 0.0871, 0.5052], ["O", "4c", 0.0558, 0.7566, 0.2519], ["O", "4c", 0.0578, 0.4178, 0.2527], ["O", "4c", 0.0797, 0.2006, 0.6489], ["O", "4c", 0.1141, 0.5817, 0.7412], ["O", "4c", 0.153, 0.8996, 0.6492], ["O", "4c", 0.1665, 0.0866, 0.1884], ["O", "4c", 0.2336, 0.661, 0.3494]], "relaxed_in": "r²SCAN+U (U = 2.5 eV on Fe)", "starting_structure": "a calculated one from the Materials Project"}, "ground_state": {"method": "r²SCAN+U", "program": "dft", "energy_above_hull_meV_per_atom": 11, "magnetic_order": "ferromagnetic", "kind_of_order_is_decided_in_this_method": false}, "notes_on_the_results": {"notes": ["Every transition is moved up by 0.49 eV, which makes the least direct gap 1.89 eV, as in HSE06. That is also its band gap.", "The transition across r²SCAN+U's least direct gap, at Γ, is weak: its Kane energy 2|p|²/m is 0.02 eV, as a mean over polarisations. The first transition at that point whose mean Kane energy is 1 eV or more lies 2.50 eV higher.", "Direct absorption that is under 1 per μm, but can still matter in a thick piece, begins at the least direct gap of 1.89 eV.", "Some polarisation reaches 1 per μm at 3.88 eV, and at 4.30 eV all of them do, a spread of 0.43 eV. The first polarisation lies at 26° from a and the last at 35° from c, 82° apart. In between, the strongest absorption falls back to 0.98 per μm, at 4.23 eV.", "Up to 9 eV, the mean ε₂, smoothed, has a peak of 2.9 at 8.3 eV.", "Light of 589 nm lies above the direct gap, so the index there is the real part of a complex one, which we haven't tested and which can change fast with the wavelength. The mean index rises by 0.0234 from 656 to 486 nm, for an Abbe number of 36.9, which doesn't count, since the crystal absorbs at or near those wavelengths.", "Sunlight (AM1.5G) offers 17.1 mA/cm² above the band gap of 1.89 eV, of which a film 500 nm thick on a mirror, with no reflection at its front, absorbs 1.4. With only the radiative loss of a perfect absorber with that gap, a film's efficiency would be 2.0%.", "The remaining notes are on the crystal's structure and ground state.", "The crystal's relaxation began in space group P321 with 23 atoms in the primitive cell, and didn't keep that symmetry.", "The magnetic order is undecided, since the lowest states are too close to rank with confidence.", "The gap depends on the order: in r²SCAN+U and on the same k-points, another state, with opposed spins and no net moment, has a gap that is 0.07 eV wider."]}, "run_times": {"this_property": ["HSE06 single point with band energies (23 atoms, 30 k-points, bands at 4 k-points, spin-polarised): 2.8 min on 16 vCPUs (AMD EPYC).", "PBEsol+U single point, 2 runs (23 atoms, 9 k-points, spin-polarised): 14 to 27 s each on 4 vCPUs (AMD EPYC).", "PBEsol+U search for the lowest filling of the orbitals (23 atoms, 9 k-points, spin-polarised, light settings): 49 s on 4 vCPUs (AMD EPYC).", "HSE06 single point with band energies (23 atoms, 30 k-points, bands at 4 k-points, spin-polarised): 9.6 min on 16 vCPUs (AMD EPYC).", "r²SCAN+U single point with independent-particle optics, 2 runs (23 atoms, 128 k-points, spin-polarised): 1.9 min (1 k-point for the optics, 50 empty bands) and 33 min (91 empty bands) on 16 vCPUs (AMD EPYC).", "Together these used 13 vCPU-hours."]}}